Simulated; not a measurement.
{"formula": "Ag2CuSbS4", "space_group": "I-42m", "property": "plasma frequency and Fermi velocity", "method": {"name": "r²SCAN", "program": "The DFT code and BoltzTraP2 26.3.1", "known_error": "In our tests on 28 metals, its plasma frequencies missed the measured ones by 13% in the median and were mostly too high, most of all in the magnets Fe and FeSn, at 1.7 and 2.6 times the measured."}, "notes": ["The remaining notes are on the crystal's structure and ground state.", "r²SCAN puts Cu's and Ag's filled d levels too high, so such a compound's gap is typically 0.6 to 1.1 eV too narrow, and can close."], "caution": "Some of these results are doubtful; see the notes after them.", "structure": {"cell": {"a": 5.452, "c": 12.05}, "sites": [["Ag", "4d", 0, 0.5, 0.25], ["Cu", "2a", 0, 0, 0], ["Sb", "2b", 0, 0, 0.5], ["S", "8i", 0.2422, 0.2422, 0.1125]], "relaxed_in": "r²SCAN", "starting_structure": "a calculated one from the Alexandria database"}, "values": {"plasma_frequency_eV": null, "rms_fermi_velocity_1e5_m_per_s": null, "resistivity_times_mean_free_path_1e-16_ohm_m2": null}, "ground_state": {"method": "r²SCAN", "program": "dft", "energy_above_hull_meV_per_atom": 33, "magnetic_order": "none"}, "notes_on_the_results": {"notes": ["BoltzTraP2 interpolated the bands from 5252 irreducible k-points. The sums over the Fermi surface are at 300 K, without spin–orbit coupling. The plasma frequency is Drude's, unscreened. All electrons are taken to have one mean free path λ, which isn't calculated. Correlations that make electrons heavier are left out. The figures below failed a check, so they are only a guide, and aren't given as values.", "The plasma frequency is 0.17 eV in the ab plane and 0.10 along c, with a root mean square of 0.15. The root-mean-square velocity is 3.31 × 10⁵ m/s.", "The resistivity times λ is 7600 × 10⁻¹⁶ Ω m² in the ab plane and 14000 along c, with a harmonic mean of 9000. A product of over 999 isn't given as a value, since it is only rough, and the k-mesh's noise can make it far too low.", "With under 0.02 states per eV and atom at the Fermi level the sums are unsure, since the k-meshes may miss or misjudge such small pockets of carriers. The valence and conduction bands overlap by next to nothing, if at all, so the number of carriers depends strongly on the temperature.", "A plasma frequency under 0.2 eV may be mostly the k-mesh's noise."]}, "run_times": {"this_property": ["r²SCAN single point with band energies, 2 runs (8 atoms, 245 k-points): 17 s (bands at 46 k-points) and 27 s (bands at 114 k-points) on 4 vCPUs (AMD EPYC).", "r²SCAN single point with band energies, 13 runs (8 atoms, 245 k-points): from 15 s (bands at 278 k-points) to 43 s (bands at 1,313 k-points) on 16 vCPUs (AMD EPYC), summing to 5.7 min.", "BoltzTraP2, band interpolation and Boltzmann transport, 5 runs (8 atoms, 4 bands): from 3 s (46 irreducible k-points) to 26 s (1,881 irreducible k-points) on 4 vCPUs (AMD EPYC), summing to 41 s.", "BoltzTraP2, band interpolation and Boltzmann transport (8 atoms, 4 bands, 5,252 irreducible k-points): 2.9 min on 32 vCPUs (AMD EPYC).", "Together these used 3.2 vCPU-hours."]}}